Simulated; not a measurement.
{"material": "amorphous SiO₂/largely crystalline HfO₂ with an oxide layer of 75% Ho and 25% Ge", "family": "dipole layers between amorphous silica and largely crystalline hafnia", "design": {"dopant": "Ho", "codopant": "Ge", "share": 25}, "added_cations_1e14_per_cm2": {"Ge": 1.81, "Ho": 5.44}, "method": "Learned potentials made this structure. NEP89 quenched the two films, and PET-MAD relaxed them, and then, with every mass set to 25 u, melted the middle of the stack at 5000 K, held it at 3200 K for 4.5 ps, cooled it to 1400 K in 9 ps and then to 100 K, and relaxed it. r²SCAN in our DFT code at 500 eV (PAW, Γ point, dipole correction) then relaxed it for up to 12 steps, towards 0.12 eV/Å. Atoms tagged 0 stayed where the potentials put them, and those tagged 2 moved as one body. The undoped stacks' and crystalline oxides' values were calculated beforehand in our DFT code, with the same PAW files. A threshold shift is the vacuum step of a blank, which is the same stack with a layer of HfO₂, less this stack's. The learned potential is poor for open 4f shells, so it melted Y in place of Ho, and only the DFT relaxation tells the two apart. There Ho is trivalent, with its 4f electrons held in the core, so their levels are left out of the gap.", "check_against_measurements": "This method missed its check: for six elements, differences between mean shifts were 0.32 V off, where 0.25 was allowed and predicting no change gives 0.44. That supports a large change's direction, and not its size. The other quantities are unchecked. No measured shift was compared for Ge. No measured shift was compared for Ho.", "limits": "There is no silicon channel, gate metal or fixed charge, and the layer was put at the interface by hand. The potentials have no explicit long-range electrostatics. PET-MAD's energies favour large dipoles more than r²SCAN's do, so it probably exaggerates differences between layers. The slab's free faces can set its gap. The melt's height is fixed by an assumed volume for each oxide, which the added thickness mostly repeats.", "note": "This is one small glass. Its step scatters from glass to glass by 0.6 to 1.2 V, depending on the layer, so only the mean of many is a prediction. A state's shares are as our DFT code divides it among the atoms, and another division would give other shares.", "caution": "Some of these results are doubtful; see the notes after them.", "zero_of_the_shifts": "The blank only adds HfO₂ to HfO₂, which should shift nothing, yet its vacuum step lies 0.26 ± 0.05 V from that of the stack with no layer, for an unknown cause. So the zero of these shifts is unsure by about that much, and those from the blank were mostly more negative than the measured ones.", "threshold_shift_of_all_cells_V": {"mean": -0.332, "standard_error": 0.077, "cells": 127, "mean_from_the_stack_with_no_layer": -0.067}, "r2SCAN": {"vacuum_step_hafnia_less_silica_eV": -1.709, "slab_gap_eV": 3.556, "highest_filled_state_shares": {"Si": 0.04, "O": 0.95, "Hf": 0.0, "Ho": 0.01, "Ge": 0.0}, "lowest_empty_state_shares": {"Si": 0.0, "O": 0.39, "Hf": 0.6, "Ho": 0.0, "Ge": 0.0}, "threshold_shift_V": 0.181, "largest_force_left_eV_per_angstrom": 0.058, "dopants": {"Ge": {"effective_coordination_number": 3.93, "oxygen_bond_angstrom": 1.752, "share_of_its_oxygens_on_Si": 0.0, "share_of_its_oxygens_on_Hf": 0.62}, "Ho": {"effective_coordination_number": 5.78, "oxygen_bond_angstrom": 2.284, "share_of_its_oxygens_on_Si": 0.36, "share_of_its_oxygens_on_Hf": 0.64}}, "Si_O_Si_bridges": 43, "oxygens_on_one_Si": 11, "O_O_bonds": 0}, "structure_from_the_learned_potentials": {"cell_angstrom": [10.5, 10.5, 29.0], "elements": "Si O O O O O O O O O Si O Si O O Si Si Si O O O O Si O O O O O Si O O Si O O O Si Si O O O O O O O O Si O Si O O Si Si Si O Si Si Si Si O O Si O O Si O O O Si O O Si O O O Hf Hf Hf O O Hf Hf O O O O Hf O O O Hf O O Hf O O O Hf O O Hf Hf Hf O Hf O O O O Hf O Hf O O O Hf Hf O O O O Hf O Hf O Hf O O O O Hf O O O O O O O Hf O O O O Hf Hf O O Ho Ho Ho O O O Ge O Ho Ge O Ho O Ho O O O O O", "tags": "101111111000101100001001001001001111110001001000101111111000110011000111211211111111222211121212121221211221222221112122212122121222112111211222111111111111111111111", "positions_angstrom": [[6.295, 4.244, 11.921], [1.604, 3.578, 8.511], [9.069, 1.638, 9.446], [0.512, 2.837, 10.692], [7.367, 5.593, 12.004], [8.015, 9.791, 9.82], [7.169, 0.407, 12.12], [5.484, 4.898, 10.56], [5.382, 9.914, 10.563], [5.848, 6.997, 8.873], [1.526, 3.075, 6.978], [8.261, 9.441, 5.246], [8.01, 1.748, 12.511], [1.726, 1.472, 6.912], [9.147, 7.511, 12.43], [9.5, 8.262, 13.85], [8.939, 3.014, 5.893], [4.393, 4.19, 6.92], [9.164, 0.213, 7.369], [5.529, 4.785, 5.861], [4.106, 1.566, 9.727], [5.599, 0.946, 6.075], [9.341, 0.075, 5.752], [0.422, 9.039, 13.769], [7.541, 5.536, 7.431], [2.897, 3.779, 6.314], [5.02, 2.886, 12.002], [0.413, 10.182, 5.49], [8.28, 0.438, 8.69], [2.076, 7.543, 12.101], [4.138, 5.215, 8.152], [7.196, 8.347, 5.879], [1.15, 5.466, 10.44], [6.902, 8.225, 11.61], [0.53, 0.093, 10.156], [10.196, 1.466, 10.587], [1.418, 9.439, 9.363], [7.592, 2.362, 16.83], [1.435, 9.415, 7.73], [3.192, 10.084, 5.842], [8.231, 4.339, 5.189], [9.535, 1.309, 12.06], [5.116, 2.912, 7.615], [6.744, 0.899, 8.405], [8.256, 6.829, 9.783], [7.1, 5.345, 5.871], [7.702, 2.66, 6.916], [7.386, 6.855, 8.375], [2.871, 9.747, 10.072], [7.171, 6.848, 5.191], [1.512, 3.941, 10.075], [4.766, 5.911, 9.494], [3.784, 2.356, 11.101], [7.492, 3.074, 11.738], [4.26, 10.47, 9.596], [7.94, 6.97, 11.426], [6.906, 9.727, 11.046], [1.708, 10.411, 6.474], [7.702, 8.119, 7.408], [9.097, 1.572, 5.101], [6.09, 2.547, 17.49], [7.417, 5.483, 15.988], [4.488, 10.1, 8.071], [6.295, 1.896, 7.213], [1.069, 7.931, 9.748], [3.044, 1.343, 12.122], [5.653, 8.899, 5.896], [4.717, 10.113, 6.462], [10.487, 3.394, 6.403], [2.946, 3.686, 10.751], [1.969, 6.879, 10.668], [3.498, 6.701, 10.099], [4.74, 5.937, 23.899], [6.378, 5.888, 20.229], [7.673, 4.255, 19.815], [6.178, 9.44, 22.372], [5.292, 9.379, 18.025], [1.591, 0.882, 18.314], [6.535, 7.429, 18.182], [2.783, 0.854, 19.898], [7.833, 7.694, 19.754], [2.309, 0.608, 14.423], [1.098, 2.536, 20.244], [5.623, 8.641, 16.062], [2.298, 5.939, 23.848], [0.928, 2.44, 22.367], [9.99, 9.439, 23.899], [5.064, 0.69, 22.081], [7.125, 2.362, 20.225], [0.032, 2.408, 18.418], [3.761, 9.657, 19.56], [10.312, 7.69, 22.084], [1.718, 0.859, 16.218], [5.065, 7.688, 22.086], [8.93, 9.363, 20.045], [10.314, 4.19, 22.083], [7.556, 0.466, 19.558], [2.298, 2.44, 23.84], [9.202, 7.764, 18.046], [8.844, 4.188, 23.476], [6.181, 2.439, 22.377], [2.626, 4.223, 19.813], [9.99, 5.939, 23.899], [2.642, 7.792, 19.691], [6.333, 9.388, 20.079], [5.064, 4.188, 22.085], [2.34, 0.687, 21.885], [3.724, 2.571, 19.881], [0.929, 5.94, 22.373], [2.298, 9.443, 23.846], [3.592, 4.187, 23.473], [7.549, 2.442, 23.855], [7.592, 4.185, 21.892], [1.704, 5.721, 16.0], [5.12, 5.943, 18.586], [7.054, 3.786, 15.151], [7.592, 0.694, 21.892], [7.388, 9.941, 17.619], [7.591, 7.689, 21.891], [4.739, 9.438, 23.896], [3.592, 0.687, 23.471], [5.677, 1.185, 18.291], [6.178, 5.938, 22.375], [8.875, 5.999, 19.983], [3.593, 7.688, 23.474], [7.548, 9.442, 23.846], [1.23, 9.418, 20.211], [2.342, 4.191, 21.886], [5.094, 0.304, 14.276], [8.843, 7.688, 23.475], [9.992, 2.438, 23.896], [10.312, 0.688, 22.081], [2.628, 2.823, 15.83], [4.05, 7.625, 18.18], [4.739, 2.436, 23.899], [9.238, 3.889, 18.624], [9.375, 0.816, 18.646], [10.429, 9.396, 18.609], [7.549, 5.94, 23.848], [8.002, 2.066, 14.141], [0.306, 9.807, 16.554], [2.341, 7.689, 21.89], [0.929, 9.439, 22.371], [8.844, 0.689, 23.475], [3.166, 8.543, 14.492], [8.373, 9.233, 14.597], [4.048, 2.105, 14.03], [10.414, 5.902, 18.464], [1.325, 7.841, 15.607], [3.759, 5.944, 20.07], [1.3, 7.799, 18.161], [1.242, 5.934, 20.18], [2.434, 4.331, 16.655], [3.647, 10.234, 16.75], [8.658, 0.599, 15.942], [4.379, 9.564, 15.222], [5.371, 2.992, 16.057], [2.234, 9.634, 12.686], [5.983, 4.294, 13.605], [7.727, 7.641, 16.209], [0.008, 1.972, 16.422], [9.744, 7.187, 15.087], [3.709, 4.676, 17.818], [6.186, 3.997, 18.364], [1.349, 4.039, 18.095]]}, "structure_after_r2SCAN": {"cell_angstrom": [10.5, 10.5, 29.0], "elements": "Si O O O O O O O O O Si O Si O O Si Si Si O O O O Si O O O O O Si O O Si O O O Si Si O O O O O O O O Si O Si O O Si Si Si O Si Si Si Si O O Si O O Si O O O Si O O Si O O O Hf Hf Hf O O Hf Hf O O O O Hf O O O Hf O O Hf O O O Hf O O Hf Hf Hf O Hf O O O O Hf O Hf O O O Hf Hf O O O O Hf O Hf O Hf O O O O Hf O O O O O O O Hf O O O O Hf Hf O O Ho Ho Ho O O O Ge O Ho Ge O Ho O Ho O O O O O", "tags": "101111111000101100001001001001001111110001001000101111111000110011000111211211111111222211121212121221211221222221112122212122121222112111211222111111111111111111111", "positions_angstrom": [[6.408, 4.197, 11.836], [1.604, 3.578, 8.511], [9.119, 1.603, 9.451], [0.636, 2.729, 10.697], [7.462, 5.566, 11.961], [8.019, 9.75, 9.775], [7.224, 0.391, 12.038], [5.581, 4.876, 10.508], [5.39, 9.874, 10.575], [5.848, 6.997, 8.873], [1.526, 3.075, 6.978], [8.261, 9.441, 5.246], [8.102, 1.702, 12.411], [1.726, 1.472, 6.912], [9.276, 7.525, 12.22], [9.661, 8.26, 13.628], [8.939, 3.014, 5.893], [4.393, 4.19, 6.92], [9.164, 0.213, 7.369], [5.529, 4.785, 5.861], [4.137, 1.538, 9.647], [5.599, 0.946, 6.075], [9.341, 0.075, 5.752], [0.545, 9.093, 13.554], [7.541, 5.536, 7.431], [2.897, 3.779, 6.314], [5.153, 2.823, 11.873], [0.413, 10.182, 5.49], [8.28, 0.438, 8.69], [2.055, 7.415, 12.13], [4.138, 5.215, 8.152], [7.196, 8.347, 5.879], [1.162, 5.39, 10.464], [6.945, 8.178, 11.578], [0.567, 0.004, 10.145], [10.275, 1.392, 10.556], [1.453, 9.37, 9.346], [7.739, 2.152, 16.676], [1.435, 9.415, 7.73], [3.192, 10.084, 5.842], [8.231, 4.339, 5.189], [9.618, 1.229, 12.023], [5.116, 2.912, 7.615], [6.744, 0.899, 8.405], [8.299, 6.803, 9.728], [7.1, 5.345, 5.871], [7.702, 2.66, 6.916], [7.386, 6.855, 8.375], [2.908, 9.686, 10.068], [7.171, 6.848, 5.191], [1.567, 3.886, 10.077], [4.795, 5.884, 9.489], [3.869, 2.345, 11.016], [7.623, 3.043, 11.639], [4.285, 10.443, 9.593], [8.006, 6.945, 11.353], [6.932, 9.682, 11.01], [1.708, 10.411, 6.474], [7.702, 8.119, 7.408], [9.097, 1.572, 5.101], [6.221, 2.3, 17.287], [7.627, 5.333, 15.855], [4.488, 10.1, 8.071], [6.295, 1.896, 7.213], [1.144, 7.856, 9.731], [3.152, 1.311, 12.018], [5.653, 8.899, 5.896], [4.717, 10.113, 6.462], [10.487, 3.394, 6.403], [3.038, 3.681, 10.69], [1.99, 6.79, 10.683], [3.534, 6.633, 10.154], [4.968, 5.719, 23.552], [6.613, 5.697, 19.891], [7.889, 4.054, 19.472], [6.406, 9.222, 22.026], [5.476, 9.16, 17.743], [1.824, 0.713, 18.005], [6.724, 7.247, 17.876], [3.036, 0.65, 19.562], [8.051, 7.474, 19.42], [2.637, 0.397, 14.227], [1.322, 2.316, 19.921], [5.796, 8.421, 15.787], [2.526, 5.721, 23.501], [1.156, 2.222, 22.02], [10.218, 9.221, 23.552], [5.292, 0.472, 21.734], [7.396, 2.147, 19.873], [0.229, 2.204, 18.125], [3.97, 9.422, 19.286], [10.54, 7.472, 21.738], [1.897, 0.671, 15.95], [5.293, 7.47, 21.739], [9.152, 9.148, 19.726], [10.542, 3.972, 21.736], [7.781, 0.24, 19.226], [2.526, 2.222, 23.494], [9.397, 7.56, 17.714], [9.072, 3.97, 23.129], [6.409, 2.221, 22.031], [2.841, 4.025, 19.468], [10.218, 5.721, 23.552], [2.834, 7.563, 19.351], [6.561, 9.167, 19.774], [5.292, 3.97, 21.738], [2.568, 0.469, 21.539], [3.948, 2.382, 19.531], [1.157, 5.722, 22.026], [2.526, 9.225, 23.499], [3.82, 3.969, 23.126], [7.777, 2.224, 23.508], [7.82, 3.967, 21.545], [1.735, 5.54, 15.744], [5.33, 5.748, 18.249], [7.195, 3.642, 15.031], [7.82, 0.476, 21.545], [7.592, 9.744, 17.307], [7.819, 7.471, 21.544], [4.967, 9.22, 23.55], [3.82, 0.469, 23.124], [5.824, 0.923, 18.065], [6.406, 5.72, 22.028], [9.111, 5.791, 19.634], [3.821, 7.47, 23.128], [7.776, 9.224, 23.499], [1.444, 9.196, 19.872], [2.57, 3.973, 21.54], [5.324, 0.127, 14.068], [9.071, 7.47, 23.128], [10.22, 2.22, 23.549], [10.54, 0.47, 21.734], [2.782, 2.664, 15.506], [4.235, 7.414, 17.866], [4.967, 2.218, 23.553], [9.457, 3.696, 18.297], [9.592, 0.587, 18.301], [10.635, 9.169, 18.283], [7.777, 5.722, 23.501], [8.124, 1.994, 14.035], [0.519, 9.621, 16.267], [2.569, 7.471, 21.544], [1.157, 9.221, 22.024], [9.072, 0.471, 23.129], [3.336, 8.371, 14.246], [8.512, 9.161, 14.403], [4.285, 1.934, 13.872], [10.615, 5.694, 18.09], [1.495, 7.662, 15.298], [3.992, 5.716, 19.748], [1.497, 7.584, 17.807], [1.455, 5.727, 19.812], [2.574, 4.172, 16.323], [3.842, 10.033, 16.51], [8.838, 0.455, 15.739], [4.561, 9.381, 14.969], [5.509, 2.748, 15.861], [2.385, 9.544, 12.52], [6.106, 4.187, 13.52], [7.905, 7.516, 15.939], [0.185, 1.787, 16.132], [9.926, 7.127, 14.799], [3.882, 4.547, 17.437], [6.315, 3.768, 18.124], [1.547, 3.818, 17.783]]}, "notes_on_the_results": {"known_limit": "Where our DFT code holds a lanthanide's 4f shell in the core, it uses pslibrary's PAW files with an added f projector. That projector was set by agreement with VASP, so a repeat in VASP isn't wholly independent. "}, "run_times": ["melt and quench of 2 cells with the learned potential PET-MAD, 64 runs (165 atoms): 2,125 to 6,753 s each on 4 vCPUs (AMD EPYC, Intel Xeon).", "r²SCAN relaxation in our DFT code, 128 runs (165 atoms): 125 to 867 s each on 16 vCPUs (AMD EPYC, Intel Xeon).", "HSE06 single point in our DFT code, 4 runs (165 atoms): 452 to 1,089 s each on 16 vCPUs (AMD EPYC, Intel Xeon)."]}